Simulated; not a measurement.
{"formula": "Ba(OH)Br", "space_group": "Pnma", "property": "point defect", "of": {"defect": "Ba vacancy"}, "method": {"name": "r²SCAN supercell at one k-point, searched from several starting structures in PBEsol, corrected for its size, and set against HSE06's band edges", "program": "VASP 6.6.1, with our DFT code for the band edges and the permittivity, and pydefect 0.10.1 for the correction"}, "notes": ["Charges from +4 to −2 were calculated, in a supercell of 64 atoms whose images lie 11.6 Å apart. There, at one mean-value k-point, away from Γ, VASP relaxed 42 defect structures with PBEsol, and then, with r²SCAN, the best at each charge that the defect held. A relaxation stops, often at its first step in the second functional, once it is predicted to gain under 4 meV more in the first or 8 meV in the second, and that gain is counted. One that runs out of steps may have up to 50 meV left. The size correction (after Kumagai and Oba) uses a static permittivity of 7.3 to 12.3 by axis.", "The remaining notes are on the crystal's structure and ground state.", "The gap in r²SCAN is typically 20 to 30% too narrow, by our tests."], "caution": "Some of these results are doubtful; see the notes after them.", "values": {"stable_charges": null, "transition_levels": null, "formation_energy_with_fermi_level_at_valence_band_top_eV": null, "formation_energy_with_fermi_level_in_mid_gap_eV": null}, "structure": {"cell": {"a": 7.606, "b": 4.391, "c": 10.523}, "sites": [["Ba", "4c", 0.1966, 0.25, 0.0919], ["O", "4c", 0.3612, 0.25, 0.4624], ["H", "4c", 0.2645, 0.25, 0.4032], ["Br", "4c", 0.4654, 0.25, 0.8227]], "relaxed_in": "r²SCAN", "starting_structure": "a calculated one from the Materials Project"}, "ground_state": {"method": "r²SCAN", "program": "our DFT code", "energy_above_hull_meV_per_atom": 0, "magnetic_order": "none"}, "notes_on_the_results": {"notes": ["The band edges are HSE06's, by our DFT code, 5.7 eV apart. Aligned by the mean electrostatic potential, HSE06's valence-band top lies 0.63 eV below r²SCAN's, and its conduction-band bottom 0.12 eV above r²SCAN's, whose gap is 5.00 eV with the supercell's settings. Unless it is said below, a deep level stays put while those edges move, so its depth changes by that edge's shift.", "The defect's levels aren't settled, since at a charge of 0 a run didn't finish or didn't settle.", "The study goes on without counting those runs of the defect, so none of the numbers below is settled. As the Fermi level rises through the gap, the defect's charge goes from +2 to 0, then −1, then −2. (+2/0) lies 0.65 eV above the valence-band top and 5.09 eV below the conduction-band bottom. It takes more than one electron at once (negative U), and there the charge +1 lies 0.33 eV higher. (0/−1) isn't settled: it comes out 1.25 eV above the valence-band top and 4.50 eV below the conduction-band bottom, but would move towards the trapped hole's level by as much as that one is too deep. The crossing (0/−2) doesn't depend on that, and lies 1.74 eV above the valence-band top. (−1/−2) lies 2.23 eV above the valence-band top and 3.52 eV below the conduction-band bottom: its hole traps itself on a pair of O that were 3.53 Å apart. That comes from the closed shell's own orbital, counted from the band edge, which avoids the self-interaction that spreads such a carrier. This level moves with that edge, so HSE06's shift is no part of its depth.", "At a charge of −2, its 3 nearest O (at first 2.62 Å away) move by up to 0.6 Å outwards, and its 2 nearest H (at first 2.98 Å away) move about 0.6 Å inwards. At a charge of 0, one H atom nearby moves 2.5 Å towards the site, and then has 1 O at 1.00 Å, and two O have formed a bond of 1.46 Å. At a charge of +2, one Br atom nearby moves 3.6 Å, into the empty site, and then has 3 O at 1.87 to 2.07 Å and 2 H at 2.27 Å. At a charge of −1 the defect has the trapped hole. It is shared by two O, which close from 3.53 to 2.44 Å and hold 63% and 31% of its orbital.", "Formation energy, not settled: 0.58 eV with the Fermi level in mid-gap (1.54 eV at the valence-band top and −5.16 eV at the conduction-band bottom), under the conditions of growth that favour the defect most, with a chemical potential, counted from the element at 0 K, of −5.62 eV for Ba, in equilibrium with Br₂ gas at 1000 K and 1 bar, O₂ gas at 1000 K and 1 bar and solid Ba(OH)Br·2H₂O from the Materials Project. Under the conditions that favour it least, it costs 2.66 eV more. Where the energy is below zero, the defect would form until it had moved the Fermi level.", "At a charge of −1 the defect can capture an electron from the conduction-band bottom, which frees 3.52 eV. Its luminescence isn't settled, since its levels aren't, so these numbers are only for information. The atoms then move, by 9.4 amu^½ Å in mass-weighted distance, and give 1.95 eV to phonons, so the emission peaks at 1.57 eV. Of that relaxation, 0.40 eV is the correction for the cell's size, mostly for the ions' polarisation beyond it. The motion and its forces are only those within the cell. By the forces that set off that motion, the phonons' mean energy is 45 meV, and so the Huang–Rhys factor is 43. That makes the band 0.70 eV wide at half its height in the cold, and 0.83 eV at 300 K. The two states' parabolas cross 0.32 eV up, which is the classical barrier to capture without light. Any error in HSE06's gap passes into these energies.", "At a charge of +2 and 0 at least one starting structure didn't settle, or rearranged the whole cell, and is left out. At a charge of 0 or above, the vacancy's holes can bond the anions around it in many ways. So further starting structures brought those anions together, or moved one towards the empty site. The most promising new structures, if any, were also relaxed in r²SCAN, and count where it finds them clearly lower. A still lower one isn't ruled out.", "At a charge of +2 it has in effect become Br on Ba's site beside a vacancy of Br. No barrier to that change was calculated, so a plain vacancy may persist, with other levels. Only the nearest neighbours are listed, so longer bonds may be left out."], "on_the_method": {"known_error": "This sort of defect wasn't checked systematically, but donors' levels deeper than 0.1 eV were 0.4 eV from measured ones on average, and anion vacancies' 0.6 eV; formation energies were 0.5 eV off for Schottky and Frenkel pairs, nearly all in halides, and a like calculation of neutral oxygen vacancies was 0.8 eV off."}}, "run_times": {"this_property": ["Our DFT code, r²SCAN single point (16 atoms, 36 k-points): 8 s on 4 vCPUs (AMD EPYC).", "Our DFT code, HSE06 single point (16 atoms, 20 k-points): 41 s on 16 vCPUs (AMD EPYC).", "Our DFT code, r²SCAN single point with band energies (16 atoms, 72 k-points, bands at 4 k-points): 14 s on 4 vCPUs (AMD EPYC).", "Our DFT code, r²SCAN DFPT Γ-point phonons, permittivity and Born charges with their ground state (16 atoms, 36 k-points, further k-points of its own for the field's response): 35 s on 16 vCPUs (AMD EPYC).", "pydefect, finite-size charge corrections, 41 runs: 1 to 6 s each on 4 vCPUs, summing to 93 s.", "Its runs, timed or not, include those on the perfect crystal, and any on an element, but not those behind its hull of competing phases."]}}